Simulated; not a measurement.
{"formula": "V2(PO4)3", "space_group": "P-1", "property": "magnetic ground state among collinear orders", "method": {"name": "r²SCAN+U (U = 1 eV on V)", "program": "dft", "known_error": "On oxides and halides with a U in our tests, it told rightly whether a magnet has a net moment or is an antiferromagnet in 158 of 184, missed measured ordered moments by 0.3 μB on average, and gave an order to 10 of 11 that really have none. Its competing phases and elements may have used any of our builds. Put on one zero, their energies agreed within 0.13 meV per atom in nine of ten, but about one magnetic run in fifty ended in another state."}, "notes": ["The moments are spins alone, and a site's is that within a sphere whose radius is about 0.4 of its atom's shortest bond.", "A label such as V1 counts that element's sites, in the structure's order.", "A U can give moments to a compound with one d electron that really has none, as it does the metal SrVO₃, and VO₂, whose ions really pair."], "caution": "Some of these results are doubtful; see the notes after them.", "structure": {"cell": {"a": 8.286, "b": 8.318, "c": 8.601, "alpha": 61.39, "beta": 61.51, "gamma": 60.27}, "sites": [["V", "2i", 0.1398, 0.1332, 0.0838], ["V", "2i", 0.354, 0.3627, 0.4272], ["P", "2i", 0.0235, 0.4673, 0.2538], ["P", "2i", 0.2489, 0.9702, 0.7509], ["P", "2i", 0.4685, 0.7507, 0.2512], ["O", "2i", 0.0088, 0.3637, 0.9224], ["O", "2i", 0.0917, 0.9044, 0.7714], ["O", "2i", 0.0992, 0.2741, 0.2171], ["O", "2i", 0.1618, 0.5298, 0.5807], ["O", "2i", 0.1871, 0.4676, 0.2918], ["O", "2i", 0.1932, 0.992, 0.9402], ["O", "2i", 0.2315, 0.1653, 0.5984], ["O", "2i", 0.2684, 0.9107, 0.235], ["O", "2i", 0.3736, 0.1846, 0.9252], ["O", "2i", 0.4476, 0.813, 0.716], ["O", "2i", 0.4763, 0.5585, 0.265], ["O", "2i", 0.4882, 0.7436, 0.4227]], "relaxed_in": "r²SCAN+U (U = 1 eV on V)", "starting_structure": "a calculated one from the Alexandria database"}, "values": {"magnetic_order": "ferromagnetic", "kind_of_order_is_decided_in_this_method": false, "net_moment_μB_per_formula_unit": 1.0, "magnetisation_T": 0.054, "site_moments_μB": {"V1": 0.03, "V2": 0.8, "O5": -0.03}, "list_of_orders": [{"order": "parallel spins", "energy_meV_per_magnetic_atom": 0}, {"order": "spins opposed in none of the V2–V2 pairs at 4.87 Å, none at 5.00 Å and all at 6.12 Å", "energy_meV_per_magnetic_atom": 0.5}, {"order": "spins opposed in half of the V2–V2 pairs at 4.87 Å, none at 5.00 Å and all at 6.12 Å", "energy_meV_per_magnetic_atom": 1.3}, {"order": "spins opposed in half of the V2–V2 pairs at 4.87 Å, none at 5.00 Å and none at 6.12 Å", "energy_meV_per_magnetic_atom": 1.3}, {"order": "spins opposed in all of the V2–V2 pairs at 4.87 Å, none at 5.00 Å and all at 6.12 Å", "energy_meV_per_magnetic_atom": 2.4}]}, "ground_state": {"method": "r²SCAN+U", "program": "dft", "energy_above_hull_meV_per_atom": 25}, "notes_on_the_results": {"notes": ["By their coarse meshes of k-points, the list's energies can be several meV off.", "The magnetic order is undecided, since the lowest states are too close to rank with confidence. One of them has opposed spins and no net moment, and the values are for another.", "This is the lowest state found from 17 collinear starts. The list's distances and energies, per magnetic atom, are from rougher runs with fewer k-points, on the structure relaxed from parallel spins. With the full k-points, and relaxed only where that promised a gain, the best other state lies 0.5 meV per magnetic atom higher. In the rougher runs, an opposed order at +2.8 meV per magnetic atom has a gap in r²SCAN+U that is 0.14 eV wider than parallel spins'. The list leaves out further states, from +1.9 up. The atoms that count as magnetic here are half of the V.", "The electrons with a U may settle in several states, and this is the lowest that a search found in this cell."]}}